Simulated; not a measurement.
{"formula": "Ba6Sc2W3O18", "space_group": "R-3m", "property": "Seebeck coefficient against doping and temperature", "of": {"carriers": "electrons"}, "method": {"name": "Boltzmann equation at a constant relaxation time, on r²SCAN's bands with spin–orbit coupling", "program": "The DFT code and BoltzTraP2 26.3.1", "known_error": "In our only tests with gaps over 1 eV in r²SCAN, on three oxides and TiCoSb, whose gaps reach 2.2 eV, it fell short of all 14 measured coefficients, typically by a third. Our checks add no k-points between the lines that a note describes, so a value can occasionally be off by several times what they show, above all where many bands cross near an edge, as in a supercell."}, "notes": ["Each mass is that of one parabolic band with as many electrons and the same conductivity or Seebeck coefficient.", "While one sign of carrier conducts, the coefficient depends on how the relaxation time changes with energy, and not on its length. The second set of values has scattering in proportion to the density of states, which in doped crystals missed measurements by more, nearly always falling short, and sometimes had the wrong sign.", "The highest power factor is sought among the dopings of 10¹⁷ to 10²¹ per cm³ that give the coefficient the carriers' own sign, and leave the Fermi level within 0.5 eV of the gap.", "Doping only moves the Fermi level in the static crystal's bands, which is crude at 10²¹ per cm³. Phonon drag and polarons are left out, and whether the crystal can be so doped or so heated isn't calculated.", "The remaining notes are on the crystal's structure and ground state.", "In a wide-gap oxide of Ti, V, Nb, Ta, Mo or W, the gap in r²SCAN is typically 0 to 15% below the measured edge of absorption, by our tests."], "caution": "Some of these results are doubtful; see the notes after them.", "structure": {"cell": {"a": 5.783, "c": 42.247}, "sites": [["Ba", "6c", 0, 0, 0.0858], ["Ba", "6c", 0, 0, 0.1883], ["Ba", "6c", 0, 0, 0.3627], ["Sc", "6c", 0, 0, 0.2752], ["W", "3a", 0, 0, 0], ["W", "6c", 0, 0, 0.4477], ["O", "18h", 0.1581, 0.8419, 0.9738], ["O", "18h", 0.1593, 0.8407, 0.4169], ["O", "18h", 0.1588, 0.8412, 0.5309]], "relaxed_in": "r²SCAN", "starting_structure": "a guess, made by putting other elements into another crystal's structure, and relaxing or resizing it with learned potentials"}, "values": {"net_doping_per_cm3": [1e+18, 1e+19, 1e+20, 1e+21], "seebeck_coefficient_microvolt_per_K": {"300 K": [-719, -521, -327, -137], "600 K": [-766, -567, -368, -164], "900 K": [-781, -582, -383, -178]}, "seebeck_coefficient_with_scattering_by_density_of_states_microvolt_per_K": {"300 K": [-635, -438, -252, -140], "600 K": [-762, -564, -368, -183], "900 K": [-794, -595, -397, -198]}, "seebeck_coefficient_by_axis_microvolt_per_K": {"a": {"300 K": [-719, -521, -327, -137], "600 K": [-766, -567, -369, -164], "900 K": [-781, -582, -383, -178]}, "c": {"300 K": [-728, -529, -327, -102], "600 K": [-730, -532, -332, -116], "900 K": [-744, -545, -346, -137]}}, "conductivity_over_relaxation_time_1e18_per_ohm_m_s": {"300 K": [0.01, 0.1, 1.0, 9.5], "600 K": [0.0089, 0.089, 0.88, 8.4], "900 K": [0.008, 0.08, 0.79, 7.5]}, "conductivity_over_relaxation_time_by_axis_1e18_per_ohm_m_s": {"a": {"300 K": [0.015, 0.15, 1.5, 14], "600 K": [0.013, 0.13, 1.3, 13], "900 K": [0.012, 0.12, 1.2, 11]}, "c": {"300 K": [0.0001, 0.001, 0.01, 0.097], "600 K": [7.5e-05, 0.00075, 0.0074, 0.063], "900 K": [5.6e-05, 0.00056, 0.0055, 0.047]}}, "fermi_level_above_the_conduction_band_bottom_eV": {"300 K": [-0.14, -0.08, -0.02, 0.06], "600 K": [-0.35, -0.23, -0.11, 0.03], "900 K": [-0.56, -0.38, -0.2, 0.0]}, "conductivity_mass_in_electron_masses": {"300 K": [2.8, 2.8, 2.8, 3.0], "600 K": [3.2, 3.2, 3.2, 3.3], "900 K": [3.5, 3.5, 3.5, 3.7]}, "seebeck_mass_in_electron_masses": {"300 K": [5.7, 5.7, 5.9, 5.4], "600 K": [4.1, 4.1, 4.1, 3.5], "900 K": [3.1, 3.1, 3.0, 2.6]}, "highest_power_factor_over_relaxation_time_1e10_W_per_m_K2_s": {"300 K": 19, "600 K": 23, "900 K": 24}, "doping_at_that_power_factor_per_cm3": {"300 K": 7e+20, "600 K": 7e+20, "900 K": 8e+20}, "seebeck_coefficient_at_that_power_factor_microvolt_per_K": {"300 K": -174, "600 K": -193, "900 K": -196}, "gap_of_these_bands_eV": 3.06}, "ground_state": {"method": "r²SCAN", "program": "dft", "energy_above_hull_meV_per_atom": 0, "magnetic_order": "none"}, "notes_on_the_results": {"notes": ["The bands have a gap of 3.06 eV, against a gap of 3.14 eV without spin–orbit coupling.", "The sums count the calculated bands' states within 1.2 eV of the band edges, with BoltzTraP2's limit on the Fermi function's argument (fd._FD_XMAX) set to 60. For the second set, our script finds the mean squared velocity at each energy in bins of 0.005 meV, on up to eight randomly shifted k-meshes.", "BoltzTraP2 interpolated the bands from 529 k-points that symmetry leaves distinct, and misses further points near the edges by about 1 meV. The crystal's lattice planes lie up to 14.1 Å apart, so each k-point near a band edge was put on a line of 16 across the zone, at right angles to those planes. As a check, the sums were repeated with lines of half as many, and with a Fourier series that is smoother from one line to the next, each time with other random shifts. That changes the given tables of Seebeck coefficients and conductivities by 1% or less, with a coefficient's size taken as at least 86 μV/K and at most 500.", "The values without an axis are for grains of all orientations side by side. It can conduct under 5% as well along c as it does at best, so the coefficient there is of little use."]}, "run_times": {"this_property": ["r²SCAN+SOC single point with band energies, 2 runs (29 atoms, 32 k-points): 24 s (bands at 14 k-points) and 96 s (bands at 75 k-points) on 16 vCPUs (Intel Xeon).", "r²SCAN+SOC single point with band energies, 3 runs (29 atoms, 32 k-points): from 1.9 min to 4.6 min (both of those: bands at 157 k-points) on 16 vCPUs (Intel Xeon), summing to 9.2 min.", "BoltzTraP2, band interpolation and Boltzmann transport, 3 runs (29 atoms, 29 bands): from 24 s (269 irreducible k-points) to 69 s (529 irreducible k-points) on 4 vCPUs (AMD EPYC), summing to 2.0 min.", "Together these used 3.1 vCPU-hours."]}}